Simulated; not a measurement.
{"formula": "CrMn2AlC", "space_group": "P4/mmm", "property": "relaxed structure and formation energy", "method": {"name": "r²SCAN", "program": "dft", "known_error": "On magnetic metals in our tests, it missed measured formation enthalpies by 0.08 eV per atom and volumes by 2% on average. Its competing phases and elements may have used any of our builds. Put on one zero, their energies agreed within 0.13 meV per atom in nine of ten, but about one magnetic run in fifty ended in another state."}, "notes": ["A learned potential took the relaxation's first steps, and DFT finished it. No distortion of lower symmetry was looked for, except any that an order of spins or orbitals brings, so the crystal may be unstable against one.", "The hull is built from a list of measured and predicted phases of these elements, in the same method. Most of those were relaxed by a learned potential and then loosely by DFT, which in a few left the potential's cell as it was.", "In our tests the cohesive energies of 22 transition metals missed by 0.4 eV per atom on average, and a compound carries its elements' errors in proportion.", "The states at the Fermi level are averaged over about 0.1 eV.", "Our list of phases has no other structure of this formula, so none was compared.", "r²SCAN puts the magnetic metals Cr, Fe and Co too low in energy beside many of their compounds, so one that has been made can seem unstable, most of all where that element is among its competing phases. In our tests, the formation energies of CoSb, Co₂P, Zr₂Co, HfCo₂, FeGe, FeSi and Cr₃Si lay about 0.1 to 0.2 eV per atom above measured ones, but those of Pt's alloys with Cr or Fe (CrPt₃, FePt, FePt₃ and Fe₃Pt) lay about as far below.", "r²SCAN can give a metal moments that are too large, or that the real one lacks, and can choose the wrong order."], "caution": "Some of these results are doubtful; see the notes after them.", "values": {"formation_energy_eV_per_atom": -0.149, "energy_above_hull_meV_per_atom": 13, "cohesive_energy_eV_per_atom": 4.38, "band_gap_eV": 0.0, "states_at_fermi_level_per_eV_per_atom": 0.41, "unenhanced_sommerfeld_coefficient_mJ_per_K2_per_mol_of_atoms": 0.97, "density_g_per_cm3": 5.53, "volume_Å3_per_atom": 12.07, "magnetic_order": "antiferromagnetic", "kind_of_order_is_decided_in_this_method": true, "net_moment_μB_per_formula_unit": 0.0, "dimensions_of_bonding": 3, "is_polar": false, "nearest_neighbours_Å": {"Cr–C": 1.93, "Mn–C": 1.97, "Mn–Al": 2.76}, "neighbours": {"Cr": "2 C at 1.93 Å (180° apart), 8 Mn at 2.76 Å and 4 Al at 2.79 Å", "Mn": "2 C at 1.97 Å (180° apart), 4 Cr at 2.76 Å, 4 Al at 2.76 Å and 4 Mn at 2.79 Å", "Al": "8 Mn at 2.76 Å and 4 Cr at 2.79 Å [cuboctahedron]", "C": "2 Cr at 1.93 Å and 4 Mn at 1.97 Å [CCr₂Mn₄ octahedron]"}, "shortest_distances_of_other_pairs_Å": {"Cr–Cr": 3.87, "Al–Al": 3.87}, "lowest_mixture_of_other_formulas": [{"formula": "Mn2AlC", "space_group": "P6_3/mmc", "share_of_atoms": 0.8, "formation_energy_eV_per_atom": -0.203, "structure_is_by_analogy": true}, {"formula": "Cr", "share_of_atoms": 0.2}], "energy_above_that_mixture_meV_per_atom": 13}, "structure": {"cell": {"a": 3.95, "c": 3.868}, "sites": [["Cr", "1a", 0, 0, 0], ["Mn", "2e", 0, 0.5, 0.5], ["Al", "1c", 0.5, 0.5, 0], ["C", "1b", 0, 0, 0.5]], "relaxed_in": "r²SCAN", "before_relaxation": {"source": "a calculated one from the Alexandria database", "space_group": "P4/mmm", "cell": {"a": 3.795, "c": 3.955}, "sites": [["Cr", "1a", 0, 0, 0], ["Mn", "2e", 0, 0.5, 0.5], ["Al", "1c", 0.5, 0.5, 0], ["C", "1b", 0, 0, 0.5]]}}, "notes_on_the_results": {"notes": ["The formation energy is relative to antiferromagnetic bcc Cr, antiferromagnetic δ-Mn (lower in r²SCAN than its usual form), fcc Al and graphite.", "In its magnetic order, a distortion strains the crystal by up to 1.3%, which is averaged out in the structure that is given."]}, "run_times": {"relaxation_and_ground_state": ["The learned potential PET-OMat, first guess at the structure, which DFT may not use (5 atoms): 8 s on 4 vCPUs (AMD EPYC).", "r²SCAN single point, 19 runs: from 6 s (5 atoms, 150 k-points, spin-polarised) to 20 s (10 atoms, 360 k-points, spin-polarised, light settings) on 4 vCPUs, summing to 3.5 min.", "r²SCAN single point, 3 runs (10 atoms, spin-polarised): from 9 s (7×7×7 k-mesh, light settings) to 14 s (10×10×10 k-mesh) on 16 vCPUs (AMD EPYC), summing to 34 s.", "r²SCAN relaxation (5 atoms, 686 k-points, spin-polarised, 12 steps): 29 s on 4 vCPUs (AMD EPYC).", "r²SCAN relaxation, 2 runs (10 atoms, spin-polarised): 10 s (7×7×7 k-mesh, 5 steps) and 12 s (294 k-points, 6 steps) on 16 vCPUs.", "r²SCAN single point with band energies (10 atoms, 10×10×10 k-mesh, bands at 280 k-points, spin-polarised): 26 s on 16 vCPUs (AMD EPYC).", "Together these used 38 vCPU-minutes."]}}